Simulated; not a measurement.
{"formula": "CoS2", "space_group": "Pnma", "property": "Bader charges", "method": {"name": "r²SCAN, with Bader's analysis of the density", "program": "our DFT code", "known_error": "In our tests on over 100 crystals, our DFT code's and VASP's mean charges of an element differed by 0.01 e in the median, and by about 0.3 e at most, in perchlorates, where our DFT code's match a calculation with all the electrons."}, "notes": ["Sites are numbered by element in the order of the structure's list, and are given only where an element's atoms differ by 0.05 e or more.", "A Bader charge is not an oxidation state: in a salt it's usually smaller, and in an alloy it also counts how the atoms share the space.", "Our own script averages the atoms' charges, and gives any maximum of the density on a bond between two like atoms of a non-metal or metalloid to those atoms."], "caution": "The crystal's structure or ground state is in some doubt; see the notes after the results.", "values": {"mean_charges_e": {"Co": 0.75, "S": -0.37}, "charges_of_unlike_sites_e": {"S1": -0.47, "S2": -0.32, "S3": -0.32, "S4": -0.39}, "mean_basin_volumes_Å3": {"Co": 9.1, "S": 17.3}}, "structure": {"cell": {"a": 19.136, "b": 3.349, "c": 5.447}, "sites": [["Co", "4c", 0.0759, 0.25, 0.0709], ["Co", "4c", 0.3039, 0.25, 0.0444], ["S", "4c", 0.1236, 0.25, 0.4418], ["S", "4c", 0.2649, 0.25, 0.6661], ["S", "4c", 0.3576, 0.25, 0.4267], ["S", "4c", 0.4924, 0.25, 0.717]], "relaxed_in": "r²SCAN", "starting_structure": "a guess, made by putting other elements into another crystal's structure, and relaxing or resizing it with learned potentials"}, "ground_state": {"method": "r²SCAN", "program": "our DFT code", "energy_above_hull_meV_per_atom": 34, "magnetic_order": "none"}, "notes_on_the_results": {"notes": ["The remaining notes are on the crystal's structure and ground state.", "The crystal lies 34 meV per atom above another structure of this formula, a measured one (COD 9007682) in space group Pa-3.", "In r²SCAN, a gap as narrow as this crystal's is often half the real one, or less."]}, "run_times": {"this_property": ["Our DFT code, r²SCAN single point with Bader charges (24 atoms, 120 k-points): 11 s on 16 vCPUs (AMD EPYC)."]}}